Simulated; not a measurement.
{"formula": "Pd4Sn3Ge", "space_group": "Pm", "property": "orbital make-up of the electronic states", "method": {"name": "r²SCAN, with Löwdin's projections of the states", "program": "our DFT code", "known_error": "In our tests on 61 crystals, our DFT code and VASP agreed within 0.05 eV on a centre and 1 point on a share nine times in ten, but another choice of orbitals often changes a share by 10 to 60% of itself, and typically moves a centre by 0.1 eV, or by 0.3 for an early metal's d and 0.7 for a metal's p."}, "notes": ["Our DFT code projects the states on free atoms' orbitals, made orthogonal by Löwdin's method, and our own script averages over energy, so counts and shares are approximate.", "A shell's centre is the mean energy of the middle 80% of its filled states, over all its element's atoms, and its marks are the means around their 10% and 90% points. Its count includes its share of the bonds, so a formally empty shell has one too.", "Energies are from the Fermi level, and states are counted down to −12 eV, or −17 for Sn 5s, Sn 5p, Ge 4s and Ge 4p. A shell may have gaps between its marks, so its centre is a mean and needn't be a level. Weight in a distant band can pull a mark far out, and the centre too.", "Densities of states are of both spins, and are converged to about 5%, except beside narrow peaks and in dips. Those at the Fermi level are averaged over about 0.1 eV, so beside a steep edge they take in its tail.", "The rest of the states lies in shells that aren't named, such as most elements' outer s, or in no orbital, as between the atoms. Most metals' empty p shells aren't projected on, so their neighbours' counts and shares take in part of that weight.", "These states are calculated without spin–orbit coupling, which would split Sn 5p."], "structure": {"cell": {"a": 6.073, "b": 3.812, "c": 6.45, "beta": 90.26}, "sites": [["Pd", "1a", 0, 0, 0], ["Pd", "1a", 0.4711, 0, 0.109], ["Pd", "1b", 0.0044, 0.5, 0.6013], ["Pd", "1b", 0.4915, 0.5, 0.473], ["Sn", "1a", 0.3056, 0, 0.707], ["Sn", "1a", 0.8031, 0, 0.3795], ["Sn", "1b", 0.69, 0.5, 0.8875], ["Ge", "1b", 0.186, 0.5, 0.211]], "relaxed_in": "r²SCAN", "starting_structure": "a calculated one from the Open Quantum Materials Database"}, "values": {"filled_shells": {"Pd 4d": {"electrons_per_atom": 9.3, "centre_eV": -3.74, "lower_mark_eV": -5.4, "upper_mark_eV": -2.3}, "Sn 5s": {"electrons_per_atom": 1.4, "centre_eV": -7.67, "lower_mark_eV": -10.0, "upper_mark_eV": -2.1}, "Sn 5p": {"electrons_per_atom": 2.5, "centre_eV": -3.58, "lower_mark_eV": -7.1, "upper_mark_eV": -0.9}, "Ge 4s": {"electrons_per_atom": 1.5, "centre_eV": -8.68, "lower_mark_eV": -10.6, "upper_mark_eV": -2.2}, "Ge 4p": {"electrons_per_atom": 2.6, "centre_eV": -3.63, "lower_mark_eV": -6.6, "upper_mark_eV": -0.9}}, "states_at_the_fermi_level_per_eV_per_atom": 0.26, "mean_states_per_eV_per_atom_in_ranges_from_the_fermi_level": {"−1.5 to 0 eV": 0.36, "−0.3 to 0 eV": 0.25, "0 to 0.3 eV": 0.3, "0 to 1.5 eV": 0.35}, "shares_at_the_fermi_level_percent": {"Sn 5p": 37, "Pd 4d": 29, "Ge 4p": 13, "Sn 5s": 10, "Ge 4s": 4, "the rest": 6}, "states_at_the_fermi_level_per_eV_per_atom_of_its_element": {"Pd 4d": 0.15, "Sn 5s": 0.073, "Sn 5p": 0.26, "Ge 4s": 0.087, "Ge 4p": 0.28}}, "ground_state": {"method": "r²SCAN", "program": "our DFT code", "energy_above_hull_meV_per_atom": 13, "magnetic_order": "none"}, "notes_on_the_results": {"notes": ["Within 1.5 eV of the Fermi level the density of states, per eV and atom and averaged over about 0.1 eV, is highest (0.54) at the lower end of that range. Within 1.5 eV of the Fermi level it is lowest (0.24) at −0.30 eV."]}, "run_times": {"this_property": ["Our DFT code, r²SCAN single point with density of states (8 atoms, 324 k-points, 1,870-point k-mesh for the density of states): 55 s on 16 vCPUs (AMD EPYC)."]}}